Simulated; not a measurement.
{"formula": "CuScO2", "space_group": "P6_3/mmc", "property": "point defect", "of": {"defect": "interstitial Cu"}, "method": {"name": "HSE06 supercell at one k-point, with the atoms held where r²SCAN left them after a search in PBEsol, and corrected for its size", "program": "VASP 6.6.1, with our DFT code for the band gap and the permittivities, and pydefect 0.10.1 for the correction", "known_error": "This sort of defect wasn't checked systematically, but donors' levels deeper than 0.1 eV were 0.3 eV from measured ones on average, and anion vacancies' 0.5 eV."}, "notes": ["Charges from +3 to −3 were calculated, in a supercell of 72 atoms whose images lie 9.6 Å apart. There, at one mean-value k-point, away from Γ, VASP relaxed 14 defect structures with PBEsol, and then, with r²SCAN, the best at each charge that the defect held. A relaxation stops, often at its first step in the second functional, once it is predicted to gain under 4 meV more in the first or 8 meV in the second, and that gain is counted. One that runs out of steps may have up to 50 meV left. The size correction (after Kumagai and Oba) uses a static permittivity of 8.0 to 14.7 by axis.", "The study in r²SCAN has these doubts. A charge more negative than −1 would be unusual for this defect, and isn't counted. Its last electrons may be trapped on the host's atoms beside it. Whether a charge more negative than −1 is stable isn't known, since that turns on an energy that this method can't give. The hybrid ran only on its structures, so a level beside a charge of −3 isn't settled here either.", "Where Cu has a partly filled d or f shell, its levels are less sure, since its structures and spins are r²SCAN's, and a hybrid too can misplace such a shell.", "Only its likeliest places were calculated, so a lower one may have been missed. Only the nearest neighbours are listed, so longer bonds may be left out.", "The remaining notes are on the crystal's structure and ground state.", "r²SCAN binds monovalent Cu in oxides too weakly against divalent Cu and the metal, by about 0.1 eV for each Cu atom in our test against measurement. So it makes Cu₂O unstable against CuO and Cu, though the real one is stable.", "r²SCAN puts Cu's and Ag's filled d levels too high, so such a compound's gap is typically 0.8 to 1.5 eV too narrow, and can close."], "caution": "Some of these results are doubtful; see the notes after them.", "structure": {"cell": {"a": 3.216, "c": 11.351}, "sites": [["Cu", "2c", "1/3", "2/3", 0.25], ["Sc", "2a", 0, 0, 0], ["O", "4f", "1/3", "2/3", 0.0895]], "relaxed_in": "r²SCAN", "starting_structure": "a measured one from the Crystallography Open Database"}, "values": {"host_band_gap_eV": 3.67, "stable_charges": null, "transition_levels": [{"charges": "+1/-1", "above_valence_band_eV": null, "below_conduction_band_eV": null}]}, "ground_state": {"method": "r²SCAN", "program": "our DFT code", "energy_above_hull_meV_per_atom": 12, "magnetic_order": "none"}, "notes_on_the_results": {"notes": ["VASP then ran HSE06 on four of the defect's structures and on the perfect cell, with the atoms held. Those are the states that were stable in r²SCAN or might become so, and the hybrid hasn't tested any other charge. The valence-band top is the perfect cell's highest level, moved by r²SCAN's step from its k-point to the true top, and the gap of 3.7 eV is HSE06's by our DFT code.", "As the Fermi level rises through the gap, the defect's charge seems to go from +1 to −1, then −3. (+1/−1) isn't settled: at a charge of 0, the search for a trapped electron found only one that has at most a quarter of its orbital on any one atom, and whose depth this method can't give. Such a carrier can still be a small polaron that one atom shares with its neighbours. By r²SCAN or r²SCAN+rVV10, with the self-interaction taken out, most that we examined had over two thirds of their orbital on seven atoms. Whatever that state's energy, the charges +1 and −1 cross 2.84 eV above the valence-band top and 0.83 eV below the conduction-band bottom, so the donor level is at least that deep. The charge of −1 may not be stable at all, since the state at a charge of 0 may lie lower. (−1/−3) isn't settled, and came out 3.29 eV above the valence-band top and 0.38 eV below the conduction-band bottom. It takes more than one electron at once (negative U), and there the charge −2 lies 0.14 eV higher.", "Counting from the valence-band top, the study from r²SCAN's energies, in the same gap, has (+1/−1) unsettled at 2.62 eV; (−1/−3) at 3.08 eV. Not all of that study's levels are settled.", "At a charge of +1, it has 3 O at 2.13 Å and 3 Cu at 2.34 Å. At a charge of −1, it has 2 O at 2.08 to 2.11 Å and 3 Cu at 2.29 to 2.40 Å, and one Cu atom has moved 1.0 Å away from it. At a charge of −3, it has 1 O at 2.08 Å and 4 Cu at 2.27 to 2.44 Å, and 2 Cu atoms have moved 0.9 Å off their sites.", "HSE06 often makes so wide a gap too narrow, by a few tenths of an eV or, in the widest, by over 2 eV, so levels may lie further from one edge or both than is given, and one just inside the true gap may be missed."]}, "run_times": {"this_property": ["Our DFT code, r²SCAN single point (8 atoms, 98 k-points): 5 s on 4 vCPUs (AMD EPYC).", "Our DFT code, HSE06 single point with band energies (8 atoms, 98 k-points, bands at 4 k-points): 30 s on 16 vCPUs (AMD EPYC).", "Our DFT code, r²SCAN single point with band energies (8 atoms, 243 k-points, bands at 4 k-points): 5 s on 4 vCPUs (AMD EPYC).", "Our DFT code, r²SCAN DFPT Γ-point phonons, permittivity and Born charges with their ground state (8 atoms, 243 k-points, further k-points of its own for the field's response): 18 s on 16 vCPUs (AMD EPYC).", "pydefect, finite-size charge corrections, 25 runs: 2 to 4 s each on 4 vCPUs, summing to 62 s.", "Its runs, timed or not, include those on the perfect crystal, and the semilocal search for the defect's structures."]}}